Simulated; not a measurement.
{"formula": "Ca5In6", "space_group": "Immm", "property": "electric field gradients and quadrupole couplings", "method": {"name": "r²SCAN", "program": "dft", "known_error": "In our tests on 74 crystals, 83 quadrupole couplings of various elements lay typically 10% from the measured ones, and within 25% four times in five, though small ones can be far off."}, "notes": ["The gradients are for atoms at rest. Vzz is the tensor's principal value of largest size. A coupling is the size of eQVzz/h, for the isotope's tabulated quadrupole moment Q (Stone, IAEA, INDC(NDS)-0833, 2021). A site's number counts its element's sites in the structure's order.", "Spin–orbit coupling is left out, which can move the gradients at and beside In. In our tests it moved some heavy elements' by next to nothing, and Bi's in Bi₂Se₃ by over half."], "caution": "Some of these results are doubtful; see the notes after them.", "structure": {"cell": {"a": 5.363, "b": 7.478, "c": 15.726}, "sites": [["Ca", "2a", 0, 0, 0], ["Ca", "4i", 0, 0, 0.3105], ["Ca", "4j", 0.5, 0, 0.1576], ["In", "4h", 0, 0.1991, 0.5], ["In", "8l", 0, 0.2916, 0.1469]], "relaxed_in": "r²SCAN", "starting_structure": "a calculated one from the Alexandria database"}, "values": {"sites": {"Ca1": {"Vzz_1e21_V_per_m2": 1.53, "asymmetry": 0.25, "isotope": "43Ca", "quadrupole_coupling_size_MHz": 1.51, "highest_NQR_line_MHz": 0.322}, "Ca2": {"Vzz_1e21_V_per_m2": -0.75, "asymmetry": 0.45, "isotope": "43Ca", "quadrupole_coupling_size_MHz": 0.736, "highest_NQR_line_MHz": 0.154}, "Ca3": {"Vzz_1e21_V_per_m2": 0.69, "asymmetry": 0.99, "isotope": "43Ca", "quadrupole_coupling_size_MHz": 0.682, "highest_NQR_line_MHz": 0.131}, "In1": {"Vzz_1e21_V_per_m2": 10.9, "asymmetry": 0.93, "Vzz_axis": "along a", "isotope": "115In", "quadrupole_coupling_size_MHz": 204, "highest_NQR_line_MHz": 31.5}, "In2": {"Vzz_1e21_V_per_m2": 8.53, "asymmetry": 0.71, "Vzz_axis": "at 71° to its shortest bond (to In)", "isotope": "115In", "quadrupole_coupling_size_MHz": 159, "highest_NQR_line_MHz": 25.4}}}, "ground_state": {"method": "r²SCAN", "program": "dft", "energy_above_hull_meV_per_atom": 108, "magnetic_order": "none"}, "notes_on_the_results": {"notes": ["By Löwdin's projections, In1's p orbital along the axis of Vzz holds 0.60 electrons, and the two across it 0.79 each on average; In2's p orbital along the axis of Vzz holds 0.69 electrons, and the two across it 0.82 each on average. These counts move charge from anions to cations, so they compare only between sites with like neighbours, and to about 0.03 electron. In our tests an imbalance of under 0.2 electron followed the gradient poorly.", "At Ca1, Ca2 and Ca3, a coarser mesh of k-points may change the gradient by up to a quarter, or by 0.04 × 10²¹ V/m² where it is small.", "Where the asymmetry is near 1, Vzz's sign and axis say little."]}, "run_times": {"this_property": ["r²SCAN single point with electric field gradients, 2 runs (11 atoms): 12 s (576 k-points) and 17 s (320 k-points) on 16 vCPUs.", "r²SCAN single point (11 atoms, 320 k-points): 18 s on 16 vCPUs (Intel Xeon).", "Together these used 13 vCPU-minutes."]}}